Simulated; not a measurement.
{"formula": "La2IrS", "space_group": "R-3m", "property": "orbital make-up of the electronic states", "method": {"name": "r²SCAN+rVV10, with Löwdin's projections of the states", "program": "our DFT code", "known_error": "In our tests on 61 crystals, our DFT code and VASP agreed within 0.05 eV on a centre and 1 point on a share nine times in ten, but another choice of orbitals often changes a share by 10 to 60% of itself, and typically moves a centre by 0.1 eV, or by 0.3 for an early metal's d and 0.7 for a metal's p."}, "notes": ["Our DFT code projects the states on free atoms' orbitals, made orthogonal by Löwdin's method, and our own script averages over energy, so counts and shares are approximate.", "A shell's centre is the mean energy of the middle 80% of its filled states, over all its element's atoms, and its marks are the means around their 10% and 90% points. Its count includes its share of the bonds, so a formally empty shell has one too.", "Energies are from the Fermi level, and states are counted down to −12 eV, or −17 for La 5d and S 3p. A shell may have gaps between its marks, so its centre is a mean and needn't be a level. Weight in a distant band can pull a mark far out, and the centre too.", "Densities of states are of both spins, and are converged to about 5%, except beside narrow peaks and in dips. Those at the Fermi level are averaged over about 0.1 eV, so beside a steep edge they take in its tail.", "The rest of the states lies in shells that aren't named, such as most elements' outer s, or in no orbital, as between the atoms. Most metals' empty p shells aren't projected on, so their neighbours' counts and shares take in part of that weight.", "The d shell of La is wide enough to take in part of the neighbours' states, so its weight in the filled states and at the Fermi level can be too high.", "The f shell of La is empty in the free atom, so its count is mixed in from other states, and its weight in the filled states and at the Fermi level depends much on the projection.", "These states are calculated without spin–orbit coupling, which would split Ir 5d."], "structure": {"cell": {"a": 4.119, "c": 21.319}, "sites": [["La", "6c", 0, 0, 0.2552], ["Ir", "3a", 0, 0, 0], ["S", "3b", 0, 0, 0.5]], "relaxed_in": "r²SCAN+rVV10", "starting_structure": "a calculated one from the Alexandria database"}, "values": {"filled_shells": {"La 5d": {"electrons_per_atom": 2.0, "centre_eV": -3.04, "lower_mark_eV": -6.1, "upper_mark_eV": -0.3}, "La 4f": {"electrons_per_atom": 0.2, "centre_eV": -2.37, "lower_mark_eV": -3.6, "upper_mark_eV": -1.0}, "Ir 5d": {"electrons_per_atom": 8.1, "centre_eV": -2.46, "lower_mark_eV": -3.4, "upper_mark_eV": -1.9}, "S 3p": {"electrons_per_atom": 4.6, "centre_eV": -3.94, "lower_mark_eV": -4.6, "upper_mark_eV": -2.5}}, "states_at_the_fermi_level_per_eV_per_atom": 0.59, "mean_states_per_eV_per_atom_in_ranges_from_the_fermi_level": {"−1.5 to 0 eV": 0.17, "−0.3 to 0 eV": 0.5, "0 to 0.3 eV": 0.58, "0 to 1.5 eV": 0.76}, "shares_at_the_fermi_level_percent": {"La 5d": 66, "S 3p": 7, "La 4f": 7, "Ir 5d": 3, "the rest": 17}, "states_at_the_fermi_level_per_eV_per_atom_of_its_element": {"La 5d": 0.77, "La 4f": 0.078, "Ir 5d": 0.081, "S 3p": 0.16}}, "ground_state": {"method": "r²SCAN+rVV10", "program": "our DFT code", "energy_above_hull_meV_per_atom": 60, "magnetic_order": "none"}, "notes_on_the_results": {"notes": ["Within 1.5 eV of the Fermi level the density of states, per eV and atom and averaged over about 0.1 eV, is highest (1.66) at +1.45 eV. Unaveraged, it is under 0.002, as in a gap or a very light band, from about −1.77 to −1.02 eV."]}, "run_times": {"this_property": ["Our DFT code, r²SCAN+rVV10 single point with density of states (4 atoms, 10×10×10 k-mesh, 19×19×19 k-mesh for the density of states): 17 s on 16 vCPUs (AMD EPYC)."]}}